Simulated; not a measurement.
{"formula": "Bi2S3", "space_group": "Pnma", "property": "point defect", "of": {"defect": "Bi on S's site", "site": ["S", "4c", 0.2141, 0.25, 0.3067]}, "method": {"name": "HSE06 supercell at one k-point, with the atoms held where r²SCAN+rVV10 left them after a search in PBEsol, and corrected for its size", "program": "VASP 6.6.1, with our DFT code for the band gap and the permittivities, and pydefect 0.10.1 for the correction", "known_error": "This sort of defect wasn't checked systematically, but donors' levels deeper than 0.1 eV were 0.3 eV from measured ones on average, and anion vacancies' 0.5 eV."}, "notes": ["Charges from +3 to −1 were calculated, in a supercell of 60 atoms whose images lie 11.1 Å apart. There, at one mean-value k-point, away from Γ, VASP relaxed 15 defect structures with PBEsol, and then, with r²SCAN+rVV10, the best at each charge that the defect held. A relaxation stops, often at its first step in the second functional, once it is predicted to gain under 4 meV more in the first or 8 meV in the second, and that gain is counted. One that runs out of steps may have up to 50 meV left. The size correction (after Kumagai and Oba) uses a static permittivity of 19 to 95 by axis. Of three sites it is on the one that is lowest at a charge of −1, by 0.17 and 0.20 eV in PBEsol. Its other charges were started only there, and on another site its levels may differ.", "The remaining notes are on the crystal's structure and ground state.", "Without spin–orbit coupling, the gap in r²SCAN+rVV10 of a compound of Pb, Bi or Po can be far wider than the real one, as it is in PbTe and Bi₂Te₃.", "With spin–orbit coupling a gap in r²SCAN+rVV10 is usually too narrow, so it needn't be nearer the real one than the gap without."], "caution": "Some of these results are doubtful; see the notes after them.", "values": {"host_band_gap_eV": 1.99, "stable_charges": [3, 1, -1], "further_charges_may_be_stable": true, "transition_levels": [{"charges": "+3/+1", "above_valence_band_eV": 1.1, "below_conduction_band_eV": 0.89}, {"charges": "+1/-1", "above_valence_band_eV": 1.31, "below_conduction_band_eV": 0.68}]}, "structure": {"cell": {"a": 11.361, "b": 3.987, "c": 11.076}, "sites": [["Bi", "4c", 0.0133, 0.25, 0.1743], ["Bi", "4c", 0.3393, 0.25, 0.9672], ["S", "4c", 0.0491, 0.25, 0.6286], ["S", "4c", 0.2141, 0.25, 0.3067], ["S", "4c", 0.3784, 0.25, 0.5572]], "relaxed_in": "r²SCAN+rVV10", "starting_structure": "a measured one from the Crystallography Open Database"}, "ground_state": {"method": "r²SCAN+rVV10", "program": "our DFT code", "energy_above_hull_meV_per_atom": 0, "magnetic_order": "none"}, "notes_on_the_results": {"notes": ["VASP then ran HSE06 on five of the defect's structures and on the perfect cell, with the atoms held. Those are the states that were stable in r²SCAN or might become so, and the hybrid hasn't tested any other charge. The valence-band top is the perfect cell's highest level, moved by r²SCAN's step from its k-point to the true top, and the gap of 2.0 eV is HSE06's by our DFT code. These values leave out spin–orbit coupling, which narrows the ground state's gap by 0.47 eV.", "As the Fermi level rises through the gap, the defect's charge goes from +3 to +1, then −1. (+3/+1) lies 1.10 eV above the valence-band top and 0.89 eV below the conduction-band bottom. It takes more than one electron at once (negative U), and there the charge +2 lies 0.15 eV higher. (+1/−1) lies 1.31 eV above the valence-band top and 0.68 eV below the conduction-band bottom. It takes more than one electron at once (negative U), and there the charge 0 lies 0.19 eV higher.", "Counting from the valence-band top, the study from r²SCAN+rVV10's energies, in the same gap, has (+3/+1) at 1.09 eV; (+1/−1) at 1.31 eV.", "At a charge of −1, it has 4 Bi at 2.99 to 3.25 Å and 5 S at 3.47 to 3.59 Å, where S had 4 Bi at 2.71 to 3.41 Å and 3 S at 3.34 to 3.57 Å, and lies 0.4 Å off the site. At a charge of +1, it has 2 S at 2.76 to 3.25 Å and 4 Bi at 2.97 to 3.35 Å, where S had 4 Bi at 2.71 to 3.41 Å and 1 S at 3.34 Å, and lies 0.6 Å off the site. At a charge of +3, it has 2 S at 2.67 Å and 1 Bi at 3.23 Å, where S had 3 Bi at 2.71 to 2.74 Å, and lies 0.9 Å off the site.", "Not every starting structure settled in the search for a distortion that traps an electron at a charge of +1, so a lower state at a charge of 0 may have been missed.", "No charge more positive than +3 was calculated, though it may reach one, so a level may be missing. Only the nearest neighbours are listed, so longer bonds may be left out.", "The remaining notes are on the crystal's structure and ground state.", "Only estimates put some other structures of this formula higher, so one may still be lower. They rest partly on a stored DFT result in ABINIT's r²SCAN, shifted by a fit to the scale of our DFT code's r²SCAN+rVV10, and partly on a structure that a learned potential relaxed, and DFT didn't."]}, "run_times": {"this_property": ["Our DFT code, r²SCAN single point, 2 runs (20 atoms): 8 s (20 k-points) and 15 s (90 k-points) on 4 vCPUs (AMD EPYC).", "Our DFT code, r²SCAN single point with band energies, 3 runs (20 atoms, 20 k-points): from 5 s (bands at 22 k-points) to 7 s (bands at 44 k-points) on 16 vCPUs (AMD EPYC), summing to 19 s.", "Our DFT code, r²SCAN single point with band energies, 3 runs (20 atoms): from 9 s (20 k-points, bands at 10 k-points) to 18 s (48 k-points, bands at 4 k-points) on 4 vCPUs (AMD EPYC), summing to 36 s.", "Our DFT code, HSE06 single point with band energies (20 atoms, 24 k-points, bands at 5 k-points): 73 s on 32 vCPUs (AMD EPYC).", "Our DFT code, r²SCAN DFPT Γ-point phonons, permittivity and Born charges with their ground state (20 atoms, 32 k-points, 108-point k-mesh for the density and further k-points of its own for the field's response): 1.8 min on 16 vCPUs (AMD EPYC).", "pydefect, finite-size charge corrections, 20 runs: 2 to 4 s each on 4 vCPUs, summing to 46 s.", "Its runs, timed or not, include those on the perfect crystal, and the semilocal search for the defect's structures."]}}